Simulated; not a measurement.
{"formula": "SrIn2Se4", "space_group": "Fddd", "property": "point defect", "of": {"defect": "N on Se's site", "site": ["Se", "32h", 0.0094, 0.0014, 0.1577]}, "method": {"name": "r²SCAN+rVV10 supercell at one k-point, searched from several starting structures in PBEsol, corrected for its size, and set against HSE06's band edges", "program": "VASP 6.6.1, with our DFT code for the band edges and the permittivity, and pydefect 0.10.1 for the correction", "known_error": "Twenty-four acceptors' levels were 0.26 eV from measured ones on average, and mostly too deep, and localised holes were up to 0.8 eV too deep; formation energies were 0.5 eV off for Schottky and Frenkel pairs, nearly all in halides, and a like calculation of neutral oxygen vacancies was 0.8 eV off."}, "notes": ["Charges from +3 to −1 were calculated, in a supercell of 56 atoms whose images lie 12.9 Å apart. There, at one mean-value k-point, away from Γ, VASP relaxed 22 defect structures with PBEsol, and then, with r²SCAN+rVV10, the best at each charge that the defect held. A relaxation stops, often at its first step in the second functional, once it is predicted to gain under 4 meV more in the first or 8 meV in the second, and that gain is counted. One that runs out of steps may have up to 50 meV left. The size correction (after Kumagai and Oba) uses a static permittivity of 8.7 to 11.7 by axis. Of three sites it is on the one that is lowest at a charge of −1, by 0.13 and 0.53 eV in PBEsol. Its other charges were started only there, and on another site its levels may differ. Of the four sites that Se has, only three were calculated.", "N₂ is taken as no richer than at 1000 K and 1 bar, and all else is at 0 K.", "The remaining notes are on the crystal's structure and ground state.", "The gap in r²SCAN+rVV10 is typically 20 to 30% too narrow, by our tests."], "caution": "Some of these results are doubtful; see the notes after them.", "values": {"host_band_gap_eV": 2.55, "stable_charges": null, "transition_levels": [{"charges": "+2/+1", "above_valence_band_eV": null, "below_conduction_band_eV": null}, {"charges": "+1/0", "above_valence_band_eV": null, "below_conduction_band_eV": null}, {"charges": "0/-1", "above_valence_band_eV": 0.87, "below_conduction_band_eV": 1.68, "kind": "hole localised at the defect"}], "formation_energy_with_fermi_level_at_valence_band_top_eV": {"+3": null, "+2": null, "+1": null, "0": 3.26, "-1": 4.13}, "formation_energy_with_fermi_level_in_mid_gap_eV": 2.85, "growth_for_these_energies": {"favours_the_defect": "most", "chemical_potentials_from_elements_at_0_K_eV": {"N": -1.03, "Se": -1.05}, "in_equilibrium_with": ["N₂ gas at 1000 K and 1 bar", "solid SrSe from the Materials Project", "solid InSe from the Materials Project"]}, "unpaired_electrons": {"+2": null, "+1": 0, "0": 1, "-1": 0}, "capture_of_a_carrier": {"charge_before": 0, "captures": "electron", "zero_phonon_line_eV": 1.68, "relaxation_energy_eV": 0.7, "mean_phonon_energy_meV": 16, "huang_rhys_factor": 44.6, "classical_barrier_to_nonradiative_capture_eV": 0.34, "emission_peak_if_radiative_eV": 0.98, "emission_width_at_300_K_eV": 0.46}}, "structure": {"origin_choice": 2, "cell": {"a": 13.551, "b": 21.907, "c": 21.977}, "sites": [["Sr", "8a", 0.125, 0.125, 0.125], ["Sr", "8b", 0.125, 0.125, 0.625], ["Sr", "16f", 0.125, 0.3722, 0.125], ["In", "32h", 0.0883, 0.0001, 0.9458], ["In", "32h", 0.1248, 0.2506, 0.4888], ["Se", "32h", 0.0014, 0.0901, 0.4999], ["Se", "32h", 0.0012, 0.3409, 0.2498], ["Se", "32h", 0.0094, 0.0014, 0.1577], ["Se", "32h", 0.0178, 0.2514, 0.5889]], "relaxed_in": "r²SCAN+rVV10", "starting_structure": "a calculated one from the Materials Project"}, "ground_state": {"method": "r²SCAN+rVV10", "program": "our DFT code", "energy_above_hull_meV_per_atom": 0, "magnetic_order": "none"}, "notes_on_the_results": {"notes": ["Aligned by the mean electrostatic potential, HSE06's valence-band top lies 0.26 eV below r²SCAN+rVV10's, and its conduction-band bottom 0.16 eV above r²SCAN+rVV10's, whose gap is 2.13 eV with the supercell's settings. Unless it is said below, a deep level stays put while those edges move, so its depth changes by that edge's shift.", "At the level (0/−1) the hole is localised on a single N (one with 2 In and 2 Sr neighbours). Its energy is taken from the orbital that it empties, in the distorted cell with that orbital filled, since r²SCAN would spread it out, and moves with the valence-band top from r²SCAN to HSE06.", "At a charge of −1, it has 2 In at 2.10 to 2.14 Å and 2 Sr at 2.63 Å, where Se had 2 In at 2.55 to 2.63 Å and 2 Sr at 3.21 Å. At a charge of +2, with one unpaired electron and 83% of the atoms' spin on one N and one Se, it has 1 Se at 1.81 Å and 2 In at 2.13 to 2.17 Å, where Se had 2 In at 2.55 to 2.63 Å and 2 Sr at 3.21 Å (of which 2 Sr are now 3.75 to 3.85 Å away), and lies 0.7 Å off the site, and one Se atom has moved 2.6 Å towards the defect's site. At a charge of 0 the defect has the localised hole. 72% of its orbital is on one N. The N's 2 bonds to In, of 2.10 to 2.14 Å, hardly change, and its 2 bonds to Sr, of 2.63 Å, lengthen by between 0.09 and 1.26 Å. The N moves 0.63 Å relative to those neighbours.", "At a charge of +3 it or the atoms near it can rearrange, but the best such structure that was found didn't come out stable: it has 1 Se at 1.78 Å, 2 In at 2.15 to 2.20 Å and 1 Sr at 3.39 Å, where Se had 2 In at 2.55 to 2.63 Å and 2 Sr at 3.21 Å (of which 1 Sr is now 4.04 Å away), and lies 0.6 Å off the site, and one Se atom has moved 2.8 Å towards the defect's site.", "At a charge of 0 the defect can capture an electron from the conduction-band bottom, which frees 1.68 eV. The atoms then move, by 9.3 amu^½ Å in mass-weighted distance, and give 0.70 eV to phonons, so the emission peaks at 0.98 eV. Of that relaxation, 0.14 eV is the correction for the cell's size, mostly for the ions' polarisation beyond it. The motion and its forces are only those within the cell. By the forces that set off that motion, the phonons' mean energy is 16 meV, and so the Huang–Rhys factor is 45. That makes the band 0.25 eV wide at half its height in the cold, and 0.46 eV at 300 K. The two states' parabolas cross 0.34 eV up, which is the classical barrier to capture without light. Any error in HSE06's gap passes into these energies. Stiff modes rule the phonons' mean energy, so the Huang–Rhys factor is a lower bound. In our tests in GaN, this method's emission peaks were 0.15 to 0.9 eV too low.", "Where this defect's charge is +3, +2 or +1, an atom has left its site, or a carrier lies some way off, so the defect has no clear centre. The size correction's point charge is then put at whichever of several places, among the defect's parts, makes the correction largest. One point charge describes so extended a defect only roughly, so those energies and their levels are less sure.", "The closed shell at a charge of +1 came out unstable beside a stable open one, from whose structure it wasn't started. So a lower form or spin of it may have been missed, and its energy and levels aren't settled.", "These numbers aren't settled, and are only for information. With the Fermi level at the valence-band top, the formation energy came out at 3.48 eV at a charge of +1.", "Its structure at a charge of +1 isn't described here, and may differ by bonds that are broken or made. Only the nearest neighbours are listed, so longer bonds may be left out. HSE06 often makes so wide a gap too narrow, by a few tenths of an eV or, in the widest, by over 2 eV, so levels may lie further from one edge or both than is given, and one just inside the true gap may be missed. The edges' error also passes into the formation energies of charged states, and of those with a shallow or localised carrier.", "With two or more holes, this defect may have a lower structure than the search found, since the atoms around it can then bond or move in more ways than were tried. So the values that this is likeliest to change aren't given, and the others are for the structures that were found."]}, "run_times": {"this_property": ["Our DFT code, r²SCAN single point, 2 runs (56 atoms): 53 s (2×2×2 k-mesh) and 74 s (3×3×3 k-mesh) on 4 vCPUs (Intel Xeon 6975P-C).", "Our DFT code, r²SCAN single point with band energies, 3 runs (56 atoms): from 82 s (3×3×3 k-mesh, bands at 4 k-points) to 6.0 min (2×2×2 k-mesh, bands at 12 k-points) on 4 vCPUs, summing to 11 min.", "Our DFT code, HSE06 single point with band energies (56 atoms, 4 k-points, bands at 2 k-points): 10 min on 32 vCPUs (AMD EPYC).", "Our DFT code, r²SCAN DFPT Γ-point phonons, permittivity and Born charges with their ground state (56 atoms, 16 k-points, further k-points of its own for the field's response): 14 min on 16 vCPUs (AMD EPYC).", "pydefect, finite-size charge corrections, 31 runs: 2 to 3 s each on 4 vCPUs (Intel Xeon), summing to 63 s.", "Its runs, timed or not, include those on the perfect crystal, and any on an element, but not those behind its hull of competing phases."]}}